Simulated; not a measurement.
{"formula": "MgPd7Sb2As2", "space_group": "I4/mmm", "property": "optical response and colour of a metal", "method": {"name": "r²SCAN", "program": "dft", "known_error": "In our tests on 21 metals, its reflectance near 633 nm missed the measured one by 4 percentage points in the median, but by 19 to 28 in copper, TiN and AuAl₂, and in an earlier test by 38 in VN."}, "notes": ["The spectrum is that of independent particles, without local fields or spin–orbit coupling. The free electrons' damping isn't calculated, but taken as 0.1 eV. The transitions between bands are smeared by 0.1 eV, and their lifetimes, which would smooth peaks and dips, are left out.", "A reflectance is a flat surface's at normal incidence, and the colour is that of its mirror reflection in daylight. They and ε are means over polarisations. The film is free-standing and has that mean ε, and the sunlight is AM1.5G. The sphere is far smaller than the wavelength, and a value for a range is a mean over photon energy.", "The lowest plasmon is taken as the first energy at which ε₁ rises through zero with an ε₂ under 2, or under 5 if that zero is sharp. The strongest peak of energy loss can lie far higher. Over 8 eV ε₁ often grazes zero, so the plasmon can be many eV wide, and another zero could have counted. Its energy hasn't been tested against measurement."], "structure": {"cell": {"a": 3.893, "c": 30.176}, "sites": [["Mg", "2a", 0, 0, 0], ["Pd", "2b", 0, 0, 0.5], ["Pd", "4e", 0, 0, 0.302], ["Pd", "8g", 0, 0.5, 0.0677], ["Sb", "4e", 0, 0, 0.2133], ["As", "4e", 0, 0, 0.384]], "relaxed_in": "r²SCAN", "starting_structure": "a calculated one from the Alexandria database"}, "values": {"unscreened_plasma_energy_of_free_electrons_eV": 4.28, "least_unscreened_plasma_energy_over_polarisations_eV": 3.28, "polarisation_of_plasmon_and_onset": "across c", "lowest_plasmon_eV": 14.38, "interband_onset_eV": null, "reflectance_percent": {"450 nm": 63, "550 nm": 67, "633 nm": 66, "650 nm": 65}, "permittivity_at_633_nm": {"ε1": -11, "ε2": 20}, "interband_ε2": {"0.5 eV": 67, "0.75 eV": 63, "1 eV": 44, "1.25 eV": 45, "1.5 eV": 30, "2 eV": 19, "3 eV": 8.9, "5 eV": 4.2}, "plasmonic_quality_−ε1/ε2_at_633_nm": 0.54, "colour_CIELAB": {"L*": 85, "a*": -2, "b*": 4, "C*": 4}, "sunlight_absorbed_by_an_opaque_piece_percent": 32, "daylight_through_a_10_nm_film_percent": 23, "width_of_hyperbolic_range_eV": 0.0, "absorption_of_a_small_sphere_in_water_um2_per_um3": {"400 to 700 nm": 17, "700 to 1350 nm": 3.8}, "mean_interband_ε2_from_800_to_2500_nm": 48}, "ground_state": {"method": "r²SCAN", "program": "dft", "energy_above_hull_meV_per_atom": 85, "magnetic_order": "none"}, "notes_on_the_results": {"notes": ["The free electrons' plasma energy is 4.28 eV (4.7 across c and 3.3 along c). The plasmon is given for light polarised across c, where the crystal conducts best. That polarisation's ε₁ first rises through zero at 7.11 eV, but with an ε₂ of 2.5 that is too damped to count as a plasmon. With such a loss a zero counts only if its width is under a fifth of its energy, and this one's width is 4.39 eV. The lowest zero that is sharp, or has little loss, is the plasmon at 14.38 eV.", "For light polarised across c, the ε₂ of the transitions between bands is already over 1 at 0.3 eV, the lowest energy that is looked at, so no onset is given. A clear window, in which it stays under 1 just above the plasmon, is looked for only where the plasmon lies under 5 eV.", "At 633 nm, by axis, ε is −17 + 21i across c and 1.8 + 19i along c. Depending on the polarisation, it reflects 73% across c and 51% along c, a contrast of 22 points.", "The absorption of a small sphere of it in water has no strong, clear peak between 0.5 and 5 eV, but rises to 111 μm² per μm³ by 5 eV. The sphere's plasmon needs ε₁ near −3.5 and a small ε₂.", "From 7.12 eV to 8 eV, the highest that is looked at, ε₁ is negative for one polarisation and positive for another, and that is the widest of several such stretches. But to count as hyperbolic it has to be larger in size than ε₂ in both, and no such range is 0.05 eV wide. Within that stretch it comes nearest at 7.64 eV, where ε is 0.31 + 2.7i across c and −1.2 + 3.3i along c."]}, "run_times": {"this_property": ["r²SCAN single point with independent-particle optics (12 atoms, 256 k-points, 128-point k-mesh for the optics, 203 bands, k·p interpolation between the k-points): 2.3 min on 4 vCPUs (Intel Xeon)."]}}